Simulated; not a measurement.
{"formula": "CsAgCl2", "space_group": "Cmcm", "property": "self-trapping of a carrier as a small polaron", "of": {"carrier": "electron"}, "method": {"name": "r²SCAN+rVV10 supercell at one k-point, searched from several distortions in PBEsol, with the carrier's self-interaction avoided by taking its energy from an orbital of the distorted, neutral cell and its forces from a run with a twentieth of it, and corrected for the cell's size", "program": "VASP 6.6.1, with our DFT code for the permittivities, and pydefect 0.10.1 for the correction", "known_error": "In 34 cases in oxides and halides, of which only three were free holes, it agreed with measurement on whether a carrier traps itself."}, "notes": ["A starting distortion around a single atom was calculated for Ag, and for no other element.", "The remaining notes are on the crystal's structure and ground state.", "r²SCAN+rVV10 puts Cu's and Ag's filled d levels too high, so such a compound's gap is typically 1 to 2 eV too narrow, and can close."], "values": {"trapping_energy_eV": 0.0}, "structure": {"cell": {"a": 4.348, "b": 19.109, "c": 5.576}, "sites": [["Cs", "4c", 0, 0.0838, 0.25], ["Ag", "4c", 0, 0.3007, 0.25], ["Cl", "4c", 0, 0.4325, 0.25], ["Cl", "4c", 0, 0.724, 0.25]], "relaxed_in": "r²SCAN+rVV10", "starting_structure": "a measured one from the Crystallography Open Database"}, "ground_state": {"method": "r²SCAN+rVV10", "program": "our DFT code", "energy_above_hull_meV_per_atom": 0, "magnetic_order": "none"}, "notes_on_the_results": {"notes": ["The supercell has 48 atoms, and its images lie 11.2 Å apart. In that cell, at one mean-value k-point, away from Γ, VASP relaxed two starting distortions with PBEsol, in which none bound the electron, and then the likeliest of them with r²SCAN+rVV10. In r²SCAN+rVV10, at that k-point, the undistorted cell's lowest empty orbital is 53% on Ag, 40% on Cl and 7% on Cs, counting only what lies within spheres about the atoms, which would miss much of it if it is s-like.", "No self-trapped electron was found. Held on a single Ag (one with 5 Cl neighbours), it costs 0.19 eV more than a free electron at the conduction-band bottom, and is on the verge of spreading out. So the trapping energy is given as 0. A large polaron, wider than the cell, isn't ruled out."]}, "run_times": {"this_property": ["Our DFT code, r²SCAN single point, 2 runs (8 atoms): 7 s (40 k-points) and 11 s (160 k-points) on 4 vCPUs (AMD EPYC).", "Our DFT code, r²SCAN single point with band energies, 4 runs (8 atoms, 40 k-points): from 6 s (bands at 10 k-points) to 14 s (bands at 76 k-points) on 4 vCPUs (AMD EPYC), summing to 37 s.", "Our DFT code, r²SCAN DFPT Γ-point phonons, permittivity and Born charges with their ground state (8 atoms, 40 k-points, further k-points of its own for the field's response): 38 s on 16 vCPUs (Intel Xeon).", "pydefect, finite-size charge corrections: 4 s on 4 vCPUs (AMD EPYC)."]}}